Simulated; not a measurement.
{"formula": "CuCoFeF6", "space_group": "P4_2nm", "property": "electric field gradients and quadrupole couplings", "method": {"name": "r²SCAN+U (U = 2.3 eV on Co and 2.5 eV on Fe)", "program": "dft", "known_error": "In our tests on 74 crystals, none a known magnet or with a U, 83 quadrupole couplings lay typically 10% from the measured ones, but small ones can be far off, and in four salts with nearly degenerate d orbitals Fe's Mössbauer splittings were mostly 1.6 to 3 times too large."}, "notes": ["The gradients are for atoms at rest. Vzz is the tensor's principal value of largest size. A coupling is the size of eQVzz/h, for the isotope's tabulated quadrupole moment Q (Stone, IAEA, INDC(NDS)-0833, 2021). A site's number counts its element's sites in the structure's order.", "The gradients are those of the magnetic state, whose order, uneven filling of the orbitals or slight distortion can give a site a gradient or an asymmetry that the structure's symmetry forbids. Where it makes a site's atoms differ, the largest is given. An NQR line leaves out the hyperfine field of that order, which would split it.", "The remaining notes are on the crystal's structure and ground state.", "r²SCAN+U can choose the wrong magnetic order, or give one to a crystal that really has none."], "caution": "Some of these results are doubtful; see the notes after them.", "structure": {"cell": {"a": 4.631, "c": 9.775}, "sites": [["Cu", "2a", 0, 0, 0], ["Co", "2a", 0, 0, 0.3337], ["Fe", "2a", 0, 0, 0.6667], ["F", "4c", 0.1983, 0.1983, 0.1699], ["F", "4c", 0.2036, 0.2036, 0.4985], ["F", "4c", 0.1984, 0.1984, 0.8316]], "relaxed_in": "r²SCAN+U (U = 2.3 eV on Co and 2.5 eV on Fe)", "starting_structure": "a calculated one from the Alexandria database"}, "values": {"sites": {"Cu": {"Vzz_1e21_V_per_m2": 23.3, "asymmetry": 0.25, "Vzz_axis": "at right angles to c (towards a neighbouring F)", "isotope": "63Cu", "quadrupole_coupling_size_MHz": 124, "highest_NQR_line_MHz": 62.6}, "Co": {"Vzz_1e21_V_per_m2": -9.31, "asymmetry": 0.32, "isotope": "59Co", "quadrupole_coupling_size_MHz": 94.5, "highest_NQR_line_MHz": 20.0}, "Fe": {"Vzz_1e21_V_per_m2": 13.7, "asymmetry": 0.11}, "F1": {"Vzz_1e21_V_per_m2": -7.24, "asymmetry": 0.46}, "F2": {"Vzz_1e21_V_per_m2": -8.61, "asymmetry": 0.98}, "F3": {"Vzz_1e21_V_per_m2": -6.67, "asymmetry": 0.6}}}, "ground_state": {"method": "r²SCAN+U", "program": "dft", "energy_above_hull_meV_per_atom": 27, "magnetic_order": "ferrimagnetic", "kind_of_order_is_decided_in_this_method": false}, "notes_on_the_results": {"notes": ["By Löwdin's projections, Cu's d orbitals hold 9.27 electrons, and dxy + dx²−y² − (dxz + dyz)/2 − dz² is +0.67, with z along the axis of Vzz. These counts move charge from anions to cations, so they compare only between sites with like neighbours, and to about 0.03 electron. A positive imbalance makes Vzz more positive, but uneven p orbitals, which aren't counted, often outweigh it.", "Where the asymmetry is near 1, Vzz's sign and axis say little.", "The remaining notes are on the crystal's structure and ground state.", "The magnetic order is undecided, since the lowest states are too close to rank with confidence.", "The electrons with a U may settle in several states, and this is the lowest that a search found in this cell.", "The crystal has moments on Cu, which has no U, and in our tests on such compounds so narrow a gap in r²SCAN+U was typically a seventh of HSE06's."]}, "run_times": {"this_property": ["r²SCAN+U single point with electric field gradients (18 atoms, 200 k-points, spin-polarised): 99 s on 4 vCPUs (AMD EPYC).", "r²SCAN+U single point (18 atoms, 200 k-points, spin-polarised): 96 s on 4 vCPUs (AMD EPYC).", "Together these used 13 vCPU-minutes."]}}